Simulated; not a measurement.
{"formula": "MgNiGa4O8", "space_group": "R3m", "property": "magnetic ordering temperature, exchange couplings and magnons", "method": {"name": "r²SCAN+U (U = 2.4 eV on Ni) fit to collinear orders' energies, with a classical Monte Carlo", "program": "The DFT code and UppASD 6.0.2", "known_error": "On oxides and fluorides with a U it was mostly too low, and came within a quarter of the measured ordering temperature for 7 of 9 in our first test but only 1 of 11 in a second, where it gave 0.1 to 2 times the measured one, and it was far too high for a ferromagnetic iodide."}, "notes": ["These values belong to the calculated collinear order, which may well not be the real one, and another order would have others.", "The couplings are from the energies of collinear orders, with the relaxed crystal held. 6 runs were made, in cells of up to 28 atoms. The k-meshes have 32 to 36 points.", "They are fitted to E = −Σ J e·e over pairs of unit vectors, so a positive J favours parallel spins. There are 3 couplings, out to 8.3 Å, which take in those of longer bonds. They have as many terms as there are energies, so nothing tests the fit.", "The model leaves out anisotropy, which can hold a collinear order against a small gain.", "The Curie–Weiss temperature is much rougher than an ordering temperature, and can have the wrong sign where couplings compete.", "A coupling's neighbours are the number of such pairs that an atom of its first site has, on average.", "With the same couplings, quantum spins S would have mean-field and Curie–Weiss temperatures (S + 1)/S times as large as these classical ones.", "With a U the couplings and magnons may still be too strong. Classical spins order too low, which can hide that in the temperature.", "The remaining notes are on the crystal's structure and ground state.", "In our tests on oxides of divalent Mn or Ni, the gap in r²SCAN with a U was mostly too narrow, by up to 1.8 eV.", "r²SCAN+U can choose the wrong magnetic order, or give one to a crystal that really has none."], "caution": "Some of these results are doubtful; see the notes after them.", "values": {"neel_temperature_K": null, "mean_field_temperature_K": null, "curie_weiss_temperature_K": -32, "model_keeps_the_order": false, "magnon_bandwidth_meV": null, "mean_spins_with_what_they_induce_μB": {"Ni": 2.0}, "chief_couplings": [{"pair": "Ni–Ni", "distance_Å": 5.87, "neighbours": 6, "spins": "opposed", "J_meV": -0.99}, {"pair": "Ni–Ni", "distance_Å": 5.87, "neighbours": 6, "spins": "parallel", "J_meV": -0.38}, {"pair": "Ni–Ni", "distance_Å": 8.31, "neighbours": 6, "spins": "opposed", "J_meV": -0.01}]}, "structure": {"cell": {"a": 5.879, "c": 14.365}, "sites": [["Mg", "3a", 0, 0, 0], ["Ni", "3a", 0, 0, 0.3761], ["Ga", "3a", 0, 0, 0.7567], ["Ga", "9b", 0.1628, 0.8372, 0.2121], ["O", "3a", 0, 0, 0.136], ["O", "3a", 0, 0, 0.6229], ["O", "9b", 0.1585, 0.8415, 0.4672], ["O", "9b", 0.1788, 0.8212, 0.9533]], "relaxed_in": "r²SCAN+U (U = 2.4 eV on Ni)", "starting_structure": "a calculated one from the Alexandria database"}, "ground_state": {"method": "r²SCAN+U", "program": "dft", "energy_above_hull_meV_per_atom": 30, "magnetic_order": "antiferromagnetic"}, "notes_on_the_results": {"notes": ["All of one atom's couplings add up to: Ni +3.69 meV. In such a sum each counts as positive where it favours this order. In the model, parallel spins lie 6.0 meV per spin above this order, with the structure held.", "Cooled in UppASD, the model ends in a spiral or canted state, 0.02 meV per spin below this order. That gain is 1.1% of the cooled state's energy. In that state the Ni–Ni pairs at 5.87 Å that are parallel in this order have a mean cosine of +0.67, and the Ni–Ni pairs at 5.87 Å that are opposed in this order have a mean cosine of −0.88.", "In a classical Monte Carlo (UppASD) the cooled state orders at 6.3 K, against 14 K in mean field. Since that state isn't the collinear order that was calculated, neither of its temperatures is given as a value. In one direction the order has next to no stiffness, so the Monte Carlo's figure depends much on the shape of the sample that was simulated, and isn't given as a value."]}, "run_times": {"this_property": ["r²SCAN+U single point, 2 runs (28 atoms, 32 k-points, spin-polarised): 23 to 24 s each on 4 vCPUs (AMD EPYC).", "r²SCAN+U single point, 4 runs (28 atoms, spin-polarised): from 13 s to 20 s (both of those: 36 k-points) on 16 vCPUs, summing to 73 s.", "UppASD, classical Heisenberg Monte Carlo temperature scan with the model's ground state (2 spins and 18 couplings per cell, supercells of some thousands of spins): 47 s on 16 vCPUs (AMD EPYC).", "Together these used 35 vCPU-minutes."]}}